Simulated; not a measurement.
{"formula": "Rb4UBr7", "space_group": "C2/m", "property": "relaxed structure and formation energy", "method": {"name": "r²SCAN+U (U = 1 eV on uranium)", "program": "dft", "known_error": "On oxides and halides of Ce and uranium in our tests, it missed measured formation enthalpies by 0.04 eV per atom on average."}, "notes": ["A learned potential took the relaxation's first steps, and DFT finished it. No distortion of lower symmetry was looked for, except any that an order of spins or orbitals brings, so the crystal may be unstable against one.", "The values with spin–orbit coupling rest on a further run, with no atom moved and the spins started along c. All the others leave it out.", "The hull is built from a list of measured and predicted phases of these elements, in the same method. Most of those were relaxed by a learned potential and then loosely by DFT, which in a few left the potential's cell as it was.", "The energies of the metals with a U, and of O₂, F₂ and Cl₂, each have a shift that is fitted to measured formation enthalpies.", "A label such as Rb1 counts that element's sites, in the structure's order.", "The formation energy is relative to bcc Rb, uranium's fitted energy and solid Br₂.", "Our list of phases has no other structure of this formula, so none was compared.", "The moments on uranium are the spins alone, without the orbital moment, which opposes the spin and is usually as large or larger. The real moments on uranium, and their order, may be quite different, or they may vanish.", "Uranium has no stable isotope, so this crystal is radioactive.", "The formation energy isn't corrected for spin–orbit coupling.", "In our tests on UO₂, CeO₂ and CeF₃, the gap in r²SCAN+U was about 1 to 3 eV too narrow (against the measured gaps in Chen and Kaltsoyannis, J. Phys. Chem. C 126, 11426, 2022; Lukens et al., Chemical Science, 2023; and Itoh et al., Journal of Luminescence, 2009).", "With spin–orbit coupling a gap in r²SCAN+U is usually too narrow, so it needn't be nearer the real one than the gap without.", "r²SCAN+U can choose the wrong magnetic order, or give one to a crystal that really has none."], "caution": "Some of these results are doubtful; see the notes after them.", "values": {"formation_energy_eV_per_atom": -1.87, "energy_above_hull_meV_per_atom": 99, "band_gap_eV": 2.04, "gap_is_direct": true, "least_direct_gap_eV": 2.04, "density_g_per_cm3": 3.58, "volume_Å3_per_atom": 44.07, "magnetic_order": "ferromagnetic", "kind_of_order_is_decided_in_this_method": false, "net_moment_μB_per_formula_unit": 3.0, "band_gap_with_spin_orbit_eV": 1.8, "dimensions_of_bonding": 3, "is_polar": false, "nearest_neighbours_Å": {"U–Br": 2.87, "Rb–Br": 3.25}, "neighbours": {"Rb1": "6 Br at 3.36 to 4.06 Å", "Rb2": "6 Br at 3.25 to 3.85 Å [2 more Br at 4.60 Å]", "U": "6 Br (2 at 2.87, 2 at 2.90 and 2 at 2.92 Å) [UBr₆ octahedron, angles 86 to 94°]", "Br1": "2 U at 2.90 Å (180° apart) and 2 Rb at 3.85 Å", "Br2": "1 U at 2.87 Å and 2 Rb at 3.48 Å", "Br3": "1 U at 2.92 Å and 4 Rb (2 at 3.55 and 2 at 4.06 Å)", "Br4": "5 Rb at 3.25 to 3.90 Å"}, "lowest_mixture_of_other_formulas": [{"formula": "Rb2UBr5", "space_group": "Pnma", "share_of_atoms": 0.667, "formation_energy_eV_per_atom": -1.958, "structure_is_from": "the Materials Project"}, {"formula": "RbBr", "space_group": "Fm-3m", "share_of_atoms": 0.333, "formation_energy_eV_per_atom": -1.989, "structure_is_from": "the Materials Project"}], "energy_above_that_mixture_meV_per_atom": 99}, "structure": {"cell": {"a": 25.148, "b": 5.792, "c": 7.563, "beta": 106.22}, "sites": [["Rb", "4i", 0.2888, 0, 0.7854], ["Rb", "4i", 0.4142, 0, 0.3496], ["U", "2a", 0, 0, 0], ["Br", "2b", 0, 0.5, 0], ["Br", "4i", 0.0587, 0, 0.385], ["Br", "4i", 0.1087, 0, 0.9328], ["Br", "4i", 0.2813, 0, 0.2941]], "relaxed_in": "r²SCAN+U (U = 1 eV on uranium)", "before_relaxation": {"source": "a calculated one from the Alexandria database", "space_group": "C2/m", "cell": {"a": 25.882, "b": 5.743, "c": 7.806, "beta": 107.32}, "sites": [["Rb", "4i", 0.29, 0, 0.7691], ["Rb", "4i", 0.4121, 0, 0.3476], ["U", "2a", 0, 0, 0], ["Br", "2b", 0, 0.5, 0], ["Br", "4i", 0.0558, 0, 0.378], ["Br", "4i", 0.1061, 0, 0.9404], ["Br", "4i", 0.282, 0, 0.3068]]}}, "notes_on_the_results": {"notes": ["The lowest orders that were compared lie within 1 meV per magnetic atom of each other, so in this method the crystal would order only below about 10 K, if at all, unless other pairs of spins couple more strongly.", "Through its 6 Br, U shares corners with 2 U (U–Br–U 180°). That count leaves out Rb.", "The magnetic order is undecided, since the lowest states are too close to rank with confidence.", "Occupations of the f shells' natural orbitals, out of 1 for each spin, with U = 1 eV on uranium: U, majority 1.00, 0.99 × 2, 0.05 × 2, 0.04, 0.00 and minority 0.04 × 2, 0.03, 0.01 × 3, 0.00. These 5f orbitals are found without spin–orbit coupling, which would mix them, so the real states are combinations of them.", "The electrons with a U may settle in several states, and this is the lowest that a search found in this cell.", "The band gap is direct, at Γ. Both edges of the gap belong to the majority spin. The conduction bands are as low at the zone-boundary point k = (0, 0, 0.5), to within 0.01 eV. Here k is in the reciprocal axes of the conventional cell."]}, "run_times": {"relaxation_and_ground_state": ["The learned potential PET-OMat, first guess at the structure, which DFT may not use (12 atoms): 9 s on 4 vCPUs (AMD EPYC).", "r²SCAN+U single point, with its SCF unconverged (12 atoms, 15 k-points, spin-polarised): 3.2 min on 4 vCPUs (Intel Xeon).", "r²SCAN+U single point, 5 runs (spin-polarised): from 17 s (24 atoms, 8 k-points, light settings) to 76 s (12 atoms, 15 k-points) on 16 vCPUs (Intel Xeon), summing to 2.6 min.", "r²SCAN+U single point, 10 runs: from 18 s (12 atoms, 15 k-points, light settings) to 51 s (24 atoms, 8 k-points, spin-polarised, light settings) on 4 vCPUs (Intel Xeon), summing to 5.2 min.", "r²SCAN+U search for the lowest filling of the orbitals, 2 runs (12 atoms, 6 k-points, spin-polarised, light settings): 35 s to 5.4 min each on 4 vCPUs (Intel Xeon).", "r²SCAN+U relaxation, 4 runs (spin-polarised): from 45 s (12 atoms, 80 k-points, 2 steps) to 2.4 min (12 atoms, 120 k-points, 2 steps) on 16 vCPUs, summing to 6.5 min.", "r²SCAN+U single point with band energies, 3 runs (12 atoms, spin-polarised): from 10 s (15 k-points, bands at 13 k-points) to 62 s (120 k-points, bands at 30 k-points) on 16 vCPUs, summing to 2.0 min.", "r²SCAN+U+SOC single point with band energies, 2 runs (12 atoms, 15 k-points): 91 s (bands at 13 k-points) and 11 min (with a search for the band edges over many further k-points) on 16 vCPUs (Intel Xeon).", "Together these used 7.3 vCPU-hours."]}}